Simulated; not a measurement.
{"formula": "Y3Ni4Al2", "space_group": "C2/m", "property": "electric field gradients and quadrupole couplings", "method": {"name": "r²SCAN", "program": "our DFT code", "known_error": "In our tests on 74 crystals, 83 quadrupole couplings of various elements lay typically 10% from the measured ones, and within 25% four times in five, though small ones can be far off."}, "notes": ["The gradients are for atoms at rest. Vzz is the tensor's principal value of largest size. A coupling is the size of eQVzz/h, for the isotope's tabulated quadrupole moment Q (Stone, IAEA, INDC(NDS)-0833, 2021). A site's number counts its element's sites in the structure's order."], "caution": "Some of these results are doubtful; see the notes after them.", "values": {"sites": {"Y1": {"Vzz_1e21_V_per_m2": -7.4, "asymmetry": 0.35}, "Y2": {"Vzz_1e21_V_per_m2": 4.15, "asymmetry": 0.96}, "Ni1": {"Vzz_1e21_V_per_m2": 5.78, "asymmetry": 0.75, "isotope": "61Ni", "quadrupole_coupling_size_MHz": 22.6, "highest_NQR_line_MHz": 12.3}, "Ni2": {"Vzz_1e21_V_per_m2": 5.59, "asymmetry": 0.05, "isotope": "61Ni", "quadrupole_coupling_size_MHz": 21.9, "highest_NQR_line_MHz": 11.0}, "Al": {"Vzz_1e21_V_per_m2": 3.55, "asymmetry": 0.22, "Vzz_axis": "at 83° to its shortest bond (to Ni)", "isotope": "27Al", "quadrupole_coupling_size_MHz": 12.6, "highest_NQR_line_MHz": 3.74}}}, "structure": {"cell": {"a": 9.772, "b": 4.085, "c": 8.15, "beta": 97.93}, "sites": [["Y", "2a", 0, 0, 0], ["Y", "4i", 0.3747, 0, 0.6187], ["Ni", "4i", 0.0845, 0, 0.6347], ["Ni", "4i", 0.2663, 0, 0.913], ["Al", "4i", 0.3221, 0, 0.213]], "relaxed_in": "r²SCAN", "starting_structure": "a calculated one from the Open Quantum Materials Database"}, "ground_state": {"method": "r²SCAN", "program": "our DFT code", "energy_above_hull_meV_per_atom": 0, "magnetic_order": "none"}, "notes_on_the_results": {"notes": ["By Löwdin's projections, Al's p orbital along the axis of Vzz holds 0.84 electrons, and the two across it 0.92 each on average. These counts move charge from anions to cations, so they compare only between sites with like neighbours, and to about 0.03 electron. In our tests an imbalance of under 0.2 electron followed the gradient poorly.", "The gradient at Ni1 and Ni2 is less sure than the known error says. In our repeats of gradients over 0.3 × 10²¹ V/m² that passed our other checks, our DFT code's and VASP's sizes differed by over a quarter at 17 of 48 sites of Ni and 12 of 44 of Ir, against 4% of all others.", "At Y1, Y2, Ni1 and Ni2, a coarser mesh of k-points may change the gradient by up to a quarter, or by 0.04 × 10²¹ V/m² where it is small.", "Where the asymmetry is near 1, Vzz's sign and axis say little."]}, "run_times": {"this_property": ["Our DFT code, r²SCAN single point with electric field gradients, 2 runs (9 atoms): 19 s (1,280 k-points) and 40 s (2,400 k-points) on 16 vCPUs (AMD EPYC).", "Our DFT code, r²SCAN single point (9 atoms, 576 k-points): 15 s on 16 vCPUs (AMD EPYC).", "Together these used 20 vCPU-minutes."]}}